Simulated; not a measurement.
{"formula": "Sc6As2TeS3", "space_group": "C2/m", "property": "Bader charges", "method": {"name": "r²SCAN, with Bader's analysis of the density", "program": "our DFT code", "known_error": "In our tests on over 100 crystals, our DFT code's and VASP's mean charges of an element differed by 0.01 e in the median, and by about 0.3 e at most, in perchlorates, where our DFT code's match a calculation with all the electrons."}, "notes": ["Sites are numbered by element in the order of the structure's list, and are given only where an element's atoms differ by 0.05 e or more.", "A Bader charge is not an oxidation state: in a salt it's usually smaller, and in an alloy it also counts how the atoms share the space.", "Our own script averages the atoms' charges, and gives any maximum of the density on a bond between two like atoms of a non-metal or metalloid to those atoms.", "Electrons between the atoms, as in an electride, count as an atom's unless the density has a maximum there.", "The values leave out spin–orbit coupling."], "structure": {"cell": {"a": 16.688, "b": 3.818, "c": 7.689, "beta": 103.25}, "sites": [["Sc", "4i", 0.1671, 0, 0.5833], ["Sc", "4i", 0.1782, 0, 0.091], ["Sc", "4i", 0.5003, 0, 0.2831], ["As", "4i", 0.3333, 0, 0.6674], ["Te", "2a", 0, 0, 0], ["S", "2c", 0, 0, 0.5], ["S", "4i", 0.3364, 0, 0.1677]], "relaxed_in": "r²SCAN", "starting_structure": "a calculated one from the Alexandria database"}, "values": {"mean_charges_e": {"Sc": 1.63, "As": -1.8, "Te": -1.3, "S": -1.62}, "charges_of_unlike_sites_e": {"S1": -1.68, "S2": -1.58}, "mean_basin_volumes_Å3": {"Sc": 11.2, "As": 29.7, "Te": 33.7, "S": 26.1}}, "ground_state": {"method": "r²SCAN", "program": "our DFT code", "energy_above_hull_meV_per_atom": 54, "magnetic_order": "none"}, "run_times": {"this_property": ["Our DFT code, r²SCAN single point with Bader charges (12 atoms, 450 k-points): 19 s on 16 vCPUs (AMD EPYC)."]}}